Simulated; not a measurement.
{"formula": "AgAlO2", "space_group": "P6_3/mmc", "property": "point defect", "of": {"defect": "F on O's site"}, "method": {"name": "r²SCAN supercell at one k-point, searched from several starting structures in PBEsol, corrected for its size, and set against HSE06's band edges", "program": "VASP 6.6.1, with our DFT code for the band edges and the permittivity, and pydefect 0.10.1 for the correction", "known_error": "Twenty donors' levels were 0.15 eV from measured ones on average, but the seven deeper than 0.1 eV were 0.4 off and the worst 1.4; formation energies were 0.5 eV off for Schottky and Frenkel pairs, nearly all in halides, and a like calculation of neutral oxygen vacancies was 0.8 eV off."}, "notes": ["Charges from +1 to −1 were calculated, in a supercell of 96 atoms whose images lie 10.0 Å apart. There, at one mean-value k-point, away from Γ, VASP relaxed eight defect structures with PBEsol, and then, with r²SCAN, the best at each charge that the defect held. A relaxation stops, often at its first step in the second functional, once it is predicted to gain under 4 meV more in the first or 8 meV in the second, and that gain is counted. One that runs out of steps may have up to 50 meV left. The size correction (after Kumagai and Oba) uses a static permittivity of 8.1 to 11.0 by axis.", "The remaining notes are on the crystal's structure and ground state.", "r²SCAN puts Cu's and Ag's filled d levels too high, so such a compound's gap is typically 0.8 to 1.5 eV too narrow, and can close."], "caution": "Some of these results are doubtful; see the notes after them.", "values": {"host_band_gap_eV": 2.84, "stable_charges": [1, 0], "further_charges_may_be_stable": true, "transition_levels": [{"charges": "+1/0", "above_valence_band_eV": null, "below_conduction_band_eV": null}], "formation_energy_with_fermi_level_at_valence_band_top_eV": {"+1": -0.11, "0": null}, "formation_energy_with_fermi_level_in_mid_gap_eV": 1.31, "growth_for_these_energies": {"chemical_potentials_from_elements_at_0_K_eV": {"F": -2.86, "O": -0.91}, "in_equilibrium_with": ["elemental Ag", "solid Al₂O₃ from the Materials Project", "solid AlF₃ from the Materials Project"]}}, "structure": {"cell": {"a": 2.88, "c": 12.26}, "sites": [["Ag", "2c", "1/3", "2/3", 0.25], ["Al", "2a", 0, 0, 0], ["O", "4f", "1/3", "2/3", 0.0779]], "relaxed_in": "r²SCAN", "starting_structure": "a measured one from the Crystallography Open Database"}, "ground_state": {"method": "r²SCAN", "program": "our DFT code", "energy_above_hull_meV_per_atom": 0, "magnetic_order": "none"}, "notes_on_the_results": {"notes": ["Aligned by the mean electrostatic potential, HSE06's valence-band top lies 0.72 eV below r²SCAN's, and its conduction-band bottom 0.23 eV above r²SCAN's, whose gap is 1.90 eV with the supercell's settings. Unless it is said below, a deep level stays put while those edges move, so its depth changes by that edge's shift.", "The level (+1/0) isn't settled: at a charge of 0, the search for a trapped electron found only one that has at most a quarter of its orbital on any one atom, and whose depth this method can't give. Such a carrier can still be a small polaron that one atom shares with its neighbours. By r²SCAN or r²SCAN+rVV10, with the self-interaction taken out, most that we examined had over two thirds of their orbital on seven atoms. It isn't known whether the defect can turn negative.", "At a charge of +1, it has 3 Al at 2.04 to 2.06 Å and 1 Ag at 2.22 Å, where O had 3 Al at 1.92 Å and 1 Ag at 2.11 Å.", "By these energies the crystal can't form from O₂ at 1000 K and 1 bar (−1.10 eV for O), so the growth that needs the least of that gas is taken, whether or not it is the best.", "At a charge of −1 the extra electrons spread widely from each of the search's usual starting structures that settled in PBEsol, whose conduction band lies too low. So four distorted starting structures were relaxed again at a k-point where that band lies 0.60 eV higher. None gave a settled structure with those electrons localised in the gap. A DX centre isn't ruled out.", "These further numbers aren't settled. A state at a charge of 0 isn't counted, since a carrier might trap itself more deeply. If it is counted, then by r²SCAN's own states, at +1, 0 and −1, (+1/0) lies 0.05 eV inside the conduction band. A carrier in a wide orbital is counted from its band edge there, and moves with it from r²SCAN to HSE06. The energy of an electron in a wide orbital depends on the cell. At its one k-point, the perfect crystal's lowest empty level lies 0.43 eV above the conduction-band bottom. At a charge of 0 the search for a trapped electron found one that is bound by 0.38 eV, but only 24% of it lies on its leading atom. The distortion that traps the electron costs 0.37 eV, so that its light would peak at 2.09 eV.", "These numbers aren't settled, and are only for information. With the Fermi level at the valence-band top, the formation energy came out at 2.66 eV or less at a charge of 0. A bound isn't a run's energy, but that of the next charge with a weakly bound carrier added.", "With the Fermi level at the valence-band top, the formation energy is 5.94 eV at a charge of −1. By these runs that charge is never stable, and in a larger cell the defect may not keep it.", "With the Fermi level less than 0.11 eV above the valence-band top its energy is below zero, so it would form until it had pushed the Fermi level back.", "Only the nearest neighbours are listed, so longer bonds may be left out. HSE06 often makes so wide a gap too narrow, by a few tenths of an eV or, in the widest, by over 2 eV, so levels may lie further from one edge or both than is given, and one just inside the true gap may be missed. The edges' error also passes into the formation energies of charged states, and of those with a shallow or localised carrier."]}, "run_times": {"this_property": ["Our DFT code, r²SCAN single point (8 atoms, 128 k-points): 5 s on 4 vCPUs (AMD EPYC).", "Our DFT code, HSE06 single point with band energies (8 atoms, 128 k-points, bands at 2 k-points): 14 s on 16 vCPUs (AMD EPYC).", "Our DFT code, r²SCAN single point with band energies (8 atoms, 300 k-points, bands at 4 k-points): 5 s on 4 vCPUs (AMD EPYC).", "Our DFT code, r²SCAN DFPT Γ-point phonons, permittivity and Born charges with their ground state (8 atoms, 300 k-points, further k-points of its own for the field's response): 13 s on 16 vCPUs (AMD EPYC).", "pydefect, finite-size charge corrections, 11 runs: 2 to 3 s each on 4 vCPUs (Intel Xeon), summing to 26 s.", "Its runs, timed or not, include those on the perfect crystal, and any on an element, but not those behind its hull of competing phases."]}}